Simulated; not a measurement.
{"formula": "K2Ti(IO3)6", "space_group": "R-3", "property": "band gap under pressure", "method": {"name": "r²SCAN, from cells of slightly less and more volume with the shape and atoms relaxed, at 0 K", "program": "dft", "known_error": "In our tests of r²SCAN on nine mostly stiff crystals without moments, the gap's dE/d ln V was on average 1.0 eV from the measured one and its dE/dP 7 meV per GPa, though a soft crystal's error per GPa can be many times that."}, "notes": ["The slopes leave out spin–orbit coupling, which can change them.", "The remaining notes are on the crystal's structure and ground state.", "In a wide-gap oxide of Ti, V, Nb, Ta, Mo or W, the gap in r²SCAN is typically 0 to 15% below the measured edge of absorption, by our tests."], "caution": "Some of these results are doubtful; see the notes after them.", "values": {"gap_slope_with_pressure_meV_per_GPa": -27.9, "gap_slope_with_log_volume_eV": 0.78, "least_direct_gap_slope_with_log_volume_eV": 0.42, "hydrostatic_bulk_modulus_GPa": 28.1}, "structure": {"cell": {"a": 11.293, "c": 11.373}, "sites": [["K", "6c", 0, 0, 0.3243], ["Ti", "3a", 0, 0, 0], ["I", "18f", 0.0152, 0.4014, 0.7768], ["O", "18f", 0.0513, 0.5737, 0.3601], ["O", "18f", 0.0688, 0.5448, 0.1186], ["O", "18f", 0.0637, 0.1578, 0.1044]], "relaxed_in": "r²SCAN", "starting_structure": "a measured one from the Crystallography Open Database"}, "ground_state": {"method": "r²SCAN", "program": "dft", "energy_above_hull_meV_per_atom": 0, "band_gap_eV": 3.03, "band_gap_with_spin_orbit_eV": 3.01, "magnetic_order": "none"}, "notes_on_the_results": {"notes": ["With 2% less and more volume (steps of 0.02 in ln V), and the shape and atoms relaxed, the pressure changes by +0.60 and −0.53 GPa, which is a bulk modulus of 28.1 GPa. Each 1% of volume changes a by 0.29% and c by 0.42%.", "The r²SCAN gap changes by −17 meV when squeezed and by +15 meV when stretched, so dE/d ln V is 0.78 eV and dE/dP is −27.9 meV per GPa.", "The least direct gap changes by −9 meV when squeezed and by +8 meV when stretched, so its dE/d ln V is 0.42 eV and its dE/dP is −15.0 meV per GPa.", "A slope of under 1 eV in the volume is within the method's error, so even its sign is unsure."]}, "run_times": {"this_property": ["r²SCAN relaxation in a fixed cell, 5 runs (27 atoms, 5×5×5 k-mesh): from 12 s (1 step) to 36 s (7 steps) on 16 vCPUs (AMD EPYC), summing to 2.1 min.", "r²SCAN single point with band energies, 3 runs (27 atoms, 3×3×3 k-mesh, bands at 30 k-points): 10 s each on 16 vCPUs (AMD EPYC), summing to 30 s.", "Together these used 41 vCPU-minutes."]}}